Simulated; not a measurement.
{"formula": "Al2Si2O7", "space_group": "C2/m", "property": "point defect", "of": {"defect": "Al on Si's site"}, "method": {"name": "DD-RSH-CAM supercell at one k-point, with the atoms held where r²SCAN left them after a search in PBEsol, and corrected for its size", "program": "VASP 6.6.1, with our DFT code for the band gap and the permittivities, and pydefect 0.10.1 for the correction"}, "notes": ["Charges from +3 to −1 were calculated, in a supercell of 88 atoms whose images lie 9.7 Å apart. There, at one mean-value k-point, away from Γ, VASP relaxed 15 defect structures with PBEsol, and then, with r²SCAN, the best at each charge that the defect held. A relaxation stops, often at its first step in the second functional, once it is predicted to gain under 4 meV more in the first or 8 meV in the second, and that gain is counted. One that runs out of steps may have up to 50 meV left. The size correction (after Kumagai and Oba) uses a static permittivity of 7.7 to 18.7 by axis.", "Only the nearest neighbours are listed, so longer bonds may be left out.", "In our tests on nine oxides of Zn, Cd or main-group metals, DD-RSH-CAM's gap was always wider than the measured one, by 0.7 eV on average. So this gap may be too wide, and levels may lie nearer one edge or both than is given.", "The remaining notes are on the crystal's structure and ground state.", "The gap in r²SCAN is typically 20 to 30% too narrow, by our tests."], "caution": "Some of these results are doubtful; see the notes after them.", "structure": {"cell": {"a": 6.014, "b": 7.963, "c": 4.63, "beta": 104.07}, "sites": [["Al", "4g", 0, 0.3137, 0], ["Si", "4i", 0.233, 0, 0.4004], ["O", "2c", 0, 0, 0.5], ["O", "4i", 0.413, 0, 0.7333], ["O", "8j", 0.2307, 0.1702, 0.2038]], "relaxed_in": "r²SCAN", "starting_structure": "a calculated one from the Open Quantum Materials Database"}, "values": {"host_band_gap_eV": 9.52, "stable_charges": null, "transition_levels": [{"charges": "+2/0", "above_valence_band_eV": null, "below_conduction_band_eV": null}, {"charges": "0/-1", "above_valence_band_eV": 3.18, "below_conduction_band_eV": 6.34}]}, "ground_state": {"method": "r²SCAN", "program": "our DFT code", "energy_above_hull_meV_per_atom": 81, "magnetic_order": "none"}, "notes_on_the_results": {"notes": ["The perfect crystal gains by a distortion that a defect or a carrier set off in another calculation, so it is probably unstable at 0 K, and these numbers are for the undistorted form.", "VASP then ran DD-RSH-CAM on five of the defect's structures and on the perfect cell, with the atoms held. Those are the states that were stable in r²SCAN or might become so, and the hybrid hasn't tested any other charge. The valence-band top is the perfect cell's highest level, moved by r²SCAN's step from its k-point to the true top, and the gap of 9.5 eV is DD-RSH-CAM's by our DFT code. DD-RSH-CAM's share of exact exchange falls from 100% at short range to 35% at long range, which is the inverse of the crystal's electronic permittivity, and is half way between at 0.3 Å.", "The study in r²SCAN has these doubts. The closed shell at a charge of +1 came out unstable beside a stable open one, from whose structure it wasn't started. So a lower form or spin of it may have been missed, and its energy and levels aren't settled. The hybrid ran only on its structures, so a level beside a charge of +1 isn't settled here either.", "As the Fermi level rises through the gap, the defect's charge seems to go from +2 to 0, then −1. (+2/0) isn't settled, and came out 2.96 eV above the valence-band top and 6.56 eV below the conduction-band bottom. It takes more than one electron at once (negative U), and there the charge +1 lies 0.10 eV higher. (0/−1) lies 3.18 eV above the valence-band top and 6.34 eV below the conduction-band bottom.", "Counting from the valence-band top, the study from r²SCAN's energies, in HSE06's gap of 7.3 eV, has (+2/0) at 1.25 eV; (0/−1) at 1.98 eV. That puts (+2/0) 6.05 eV and (0/−1) 5.32 eV below HSE06's conduction-band bottom. Not all of that study's levels are settled.", "At a charge of −1, it has 5 O at 1.70 to 2.05 Å, where Si had 4 O at 1.58 to 1.65 Å. At a charge of 0, with one unpaired electron and 73% of the atoms' spin on one O, it has 5 O at 1.71 to 1.98 Å, where Si had 4 O at 1.58 to 1.65 Å. At a charge of +2, with one unpaired electron and 71% of the atoms' spin on one O, it has 5 O at 1.69 to 1.88 Å, where Si had 4 O at 1.58 to 1.65 Å, and lies 0.3 Å off the site, and one O atom has moved 1.0 Å off its site, and two O have formed a bond of 1.38 Å.", "At a charge of +2, DD-RSH-CAM leaves a force of 2.3 eV/Å, net of any in the perfect cell, on an atom, so that state might gain up to some tenths of an eV by relaxing.", "The remaining notes are on the crystal's structure and ground state.", "Another structure of this formula, one from the Materials Project in space group C2/c, lies 73 meV per atom below the crystal."], "on_the_method": {"known_error": "This sort of defect wasn't checked systematically, but donors' levels deeper than 0.1 eV were 0.4 eV from measured ones on average, and anion vacancies' 0.2 eV."}}, "run_times": {"this_property": ["Our DFT code, r²SCAN DFPT permittivity and Born charges with their ground state (11 atoms, 80 k-points, further k-points of its own for the field's response): 8 s on 16 vCPUs (Intel Xeon).", "Our DFT code, RPA@r²SCAN dielectric matrix at one q-point with its ground state (11 atoms, 5 k-points, 965 empty bands, 150 eV screening cutoff): 6 s on 16 vCPUs (AMD EPYC).", "Our DFT code, DD-RSH-CAM single point (11 atoms, 48 k-points): 20 s on 16 vCPUs (Intel Xeon).", "Our DFT code, DD-RSH-CAM's screened stand-in single point with band energies (11 atoms, 48 k-points, bands at 1 k-point): 12 s on 16 vCPUs (AMD EPYC).", "Our DFT code, r²SCAN single point (11 atoms, 80 k-points): 5 s on 4 vCPUs (AMD EPYC).", "Our DFT code, HSE06 single point with band energies (11 atoms, 48 k-points, bands at 1 k-point): 17 s on 16 vCPUs (AMD EPYC).", "Our DFT code, r²SCAN single point with band energies (11 atoms, 192 k-points, bands at 4 k-points): 8 s on 4 vCPUs (AMD EPYC).", "Our DFT code, r²SCAN DFPT Γ-point phonons, permittivity and Born charges with their ground state (11 atoms, 80 k-points, further k-points of its own for the field's response): 12 s on 16 vCPUs (AMD EPYC).", "pydefect, finite-size charge corrections, 20 runs: 2 to 3 s each on 4 vCPUs, summing to 47 s.", "Its runs, timed or not, include those on the perfect crystal, and the semilocal search for the defect's structures."]}}